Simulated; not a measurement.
{"formula": "Cu2WO4", "space_group": "P-1", "property": "large polarons", "method": {"name": "r²SCAN, by Fröhlich's model and Feynman's solution of it, from the band masses, the Born charges and the vibrations at Γ", "program": "dft", "known_error": "In our tests on six simple semiconductors and halides, the electrons' coupling lay within 20% of the value that follows from measurements in five (listed by Devreese, arXiv:cond-mat/0004497) and was half of it in CuCl (whose measured phonon we took from memory), and holes, edges of d or f bands and compounds of Pb, Bi or Po weren't tested."}, "notes": ["Spin–orbit coupling is left out. Where an edge is made of the levels of W, other than s levels, it can change that carrier's mass severalfold, and the other values change with the mass.", "Masses are in electron masses, at the polar phonons' energy from each band edge, and α is the Fröhlich coupling. The model leaves out short-range forces, which can trap a carrier whatever its α.", "Here k is in the reciprocal vectors of the cell that is given.", "The remaining notes are on the crystal's structure and ground state.", "r²SCAN binds monovalent Cu in oxides too weakly against divalent Cu and the metal, by about 0.1 eV for each Cu atom in our test against measurement. So it makes Cu₂O unstable against CuO and Cu, though the real one is stable.", "r²SCAN puts Cu's and Ag's filled d levels too high, so such a compound's gap is typically 0.8 to 1.5 eV too narrow, and can close."], "caution": "Some of these results are doubtful; see the notes after them.", "structure": {"cell": {"a": 5.861, "b": 7.89, "c": 8.142, "alpha": 110.19, "beta": 95.1, "gamma": 93}, "sites": [["Cu", "1a", 0, 0, 0], ["Cu", "1b", 0, 0, 0.5], ["Cu", "2i", 0.1283, 0.3617, 0.0481], ["Cu", "2i", 0.143, 0.2423, 0.3368], ["Cu", "2i", 0.2193, 0.7041, 0.4013], ["W", "2i", 0.3475, 0.638, 0.7747], ["W", "2i", 0.4913, 0.072, 0.8201], ["O", "2i", 0.1341, 0.6645, 0.6025], ["O", "2i", 0.1389, 0.5415, 0.8754], ["O", "2i", 0.2493, 0.0652, 0.6696], ["O", "2i", 0.2801, 0.8215, 0.2472], ["O", "2i", 0.2921, 0.9226, 0.9488], ["O", "2i", 0.4196, 0.2871, 0.0086], ["O", "2i", 0.4342, 0.1735, 0.2867], ["O", "2i", 0.489, 0.4536, 0.658]], "relaxed_in": "r²SCAN", "starting_structure": "a calculated one from the Materials Project"}, "values": {"electron_frohlich_coupling": null, "electron_polaron_binding_meV": null, "electron_polaron_mass_m_e": null, "hole_frohlich_coupling": 3.41, "hole_polaron_binding_meV": 144, "hole_polaron_mass_m_e": null, "mean_longitudinal_polar_phonon_meV": 41}, "ground_state": {"method": "r²SCAN", "program": "dft", "energy_above_hull_meV_per_atom": 54, "magnetic_order": "none"}, "notes_on_the_results": {"notes": ["ε∞ is 6.47 and ε₀ is 11.7, and 1/ε∞ − 1/ε₀, as a mean over directions, is 0.0690. The longitudinal polar modes that screen most lie between 11 and 109 meV. One mean stands for them only roughly.", "Electrons, at a point near k = (0.08, 0.43, −0.02): the conductivity mass is 3.9, and α uses ⟨√m⟩² = 4.0. Summed over the polar modes, α is 2.79, and with a mean phonon of 40 meV the length √(ħ/2mω) is 4.9 Å. The polaron is bound by 117 meV, and its mass is 7.4. With the band's anisotropy, the coupling adds to the polaron's mass, to first order, as α = 3.10 would in a round band. By direction and band, the masses run from about 2.2 to 18 or more, so one mass stands for them only roughly. So heavy a carrier, with so short a length, may really be a small polaron, which this model doesn't describe. The band is no ellipsoid, and by a rough estimate its warping could change the polaron's mass by a tenth to a fifth. None of these numbers for the electrons counts as a value, since in some directions their band turns back short of the energy at which its mass is fitted, so that the fitted masses jump from one direction to the next, and since in r²SCAN another valley at a point near k = (−0.07, 0.19, 0.08), or a flat stretch of the band, lies within 0.05 eV of their edge, and the model leaves that out.", "Holes, at the zone-boundary point k = (0, 0.5, 0): the conductivity mass is 6.4, and α uses ⟨√m⟩² = 6.2. Summed over the polar modes, α is 3.41, and with a mean phonon of 40 meV the length √(ħ/2mω) is 3.9 Å. The polaron is bound by 144 meV, and its mass is 17. With the band's anisotropy, the coupling adds to the polaron's mass, to first order, as α = 4.32 would in a round band. By direction and band, the masses run from about 1.9 to 24 or more, so one mass stands for them only roughly. So heavy a carrier, with so short a length, may really be a small polaron, which this model doesn't describe. Many carriers would lie further from the edge than the band was followed, so the conductivity mass and the polaron's mass are rough. The band is no ellipsoid, and by a rough estimate its warping could change the polaron's mass by over a fifth. So the polaron's mass counts as no value.", "Each band within 0.12 eV of an edge is calculated out to 0.4 Å⁻¹ from it, and interpolated smoothly between the calculated directions. The conductivity mass is from the carriers' mean squared speed in those bands, by Boltzmann's weights. Their kT is set to two fifths of the phonons' energy, so that a parabolic band's current would be carried at that energy.", "For the coupling and the range of masses, a band is taken as a parabola in each direction, which understates α and the polaron's mass where it flattens further out. Where it doesn't reach the phonons' energy, the parabola is fitted where it comes nearest to that, and is rough. In the coupling, a split-off band counts by its Boltzmann factor at 300 K, or is left out if it's over 0.04 eV away and flat in some direction. A polaron's mass is the conductivity mass times the factor that Feynman's whole solution gives for the ellipsoid that best fits its band.", "With so narrow a calculated gap, ε∞ and a light band's mass can be far off, and the polarons' values with them.", "The remaining notes are on the crystal's structure and ground state.", "Learned potentials relaxed some other structures of this formula and put them higher, and DFT didn't calculate them, so one may still be lower."]}, "run_times": {"this_property": ["r²SCAN DFPT Γ-point phonons, permittivity and Born charges with their ground state (28 atoms, 72 k-points, further k-points of its own for the field's response): 3.0 min on 16 vCPUs (AMD EPYC).", "r²SCAN single point with band energies, 5 runs (28 atoms, 36 k-points): from 7 s (bands at 14 k-points) to 46 s (bands at 392 k-points) on 16 vCPUs (AMD EPYC), summing to 1.7 min.", "Together these used 74 vCPU-minutes."]}}